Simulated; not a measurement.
{"formula": "Hf3RuAl3Si2", "space_group": "P-62m", "property": "relaxed structure and formation energy", "method": {"name": "r²SCAN", "program": "dft", "known_error": "On alloys and other crystals with few anions or none in our tests, it missed measured formation enthalpies by 0.05 eV per atom and volumes by 1.5% on average. Its competing phases and elements may have used any of our builds. Put on one zero, their energies agreed within 0.13 meV per atom in nine of ten, but about one magnetic run in fifty ended in another state."}, "notes": ["A learned potential took the relaxation's first steps, and DFT finished it. No distortion of lower symmetry was looked for, except any that an order of spins or orbitals brings, so the crystal may be unstable against one.", "The values with spin–orbit coupling rest on a further run, with no atom moved and the spins started along c. All the others leave it out.", "The hull is built from a list of measured and predicted phases of these elements, in the same method. Most of those were relaxed by a learned potential and then loosely by DFT, which in a few left the potential's cell as it was.", "In our tests the cohesive energies of 22 transition metals missed by 0.4 eV per atom on average, and a compound carries its elements' errors in proportion.", "The states at the Fermi level are averaged over about 0.1 eV.", "Our list of phases has no other structure of this formula, so none was compared."], "caution": "Some of these results are doubtful; see the notes after them.", "values": {"formation_energy_eV_per_atom": -0.691, "energy_above_hull_meV_per_atom": 76, "cohesive_energy_eV_per_atom": 5.75, "band_gap_eV": 0.0, "states_at_fermi_level_per_eV_per_atom": 0.55, "unenhanced_sommerfeld_coefficient_mJ_per_K2_per_mol_of_atoms": 1.29, "density_g_per_cm3": 8.68, "volume_Å3_per_atom": 16.45, "magnetic_order": "ferromagnetic", "kind_of_order_is_decided_in_this_method": false, "net_moment_μB_per_formula_unit": 0.27, "formation_energy_with_spin_orbit_eV_per_atom": -0.694, "band_gap_with_spin_orbit_eV": 0.0, "dimensions_of_bonding": 3, "is_polar": false, "nearest_neighbours_Å": {"Al–Si": 2.54, "Ru–Al": 2.54, "Hf–Ru": 2.77}, "neighbours": {"Hf": "1 Ru at 2.77 Å, 4 Si at 2.80 Å, 6 Al (2 at 2.98 and 4 at 3.13 Å) and 4 Hf at 3.38 Å", "Ru": "6 Al at 2.54 Å and 3 Hf at 2.77 Å", "Al": "2 Ru at 2.54 Å, 2 Si at 2.54 Å, 2 Al at 2.71 Å and 6 Hf (2 at 2.98 and 4 at 3.13 Å)", "Si": "3 Al at 2.54 Å and 6 Hf at 2.80 Å"}, "shortest_distances_of_other_pairs_Å": {"Si–Si": 3.77}, "lowest_mixture_of_other_formulas": [{"formula": "RuAl2", "space_group": "Fddd", "share_of_atoms": 0.333, "formation_energy_eV_per_atom": -0.769, "structure_is_from": "the Materials Project"}, {"formula": "Hf3Si2", "space_group": "P4/mbm", "share_of_atoms": 0.278, "formation_energy_eV_per_atom": -0.843, "structure_is_from": "the Materials Project"}, {"formula": "HfSi", "space_group": "Pnma", "share_of_atoms": 0.222, "formation_energy_eV_per_atom": -0.857, "structure_is_from": "the Materials Project"}, {"formula": "HfAl2", "space_group": "P6_3/mmc", "share_of_atoms": 0.167, "formation_energy_eV_per_atom": -0.512, "structure_is_from": "the Materials Project"}], "energy_above_that_mixture_meV_per_atom": 76}, "structure": {"cell": {"a": 6.536, "c": 4.002}, "sites": [["Hf", "3f", 0.4237, 0, 0], ["Ru", "1a", 0, 0, 0], ["Al", "3g", 0.761, 0, 0.5], ["Si", "2d", "1/3", "2/3", 0.5]], "relaxed_in": "r²SCAN", "before_relaxation": {"source": "a calculated one from the Alexandria database", "space_group": "P-62m", "cell": {"a": 6.568, "c": 4.02}, "sites": [["Hf", "3f", 0.4234, 0, 0], ["Ru", "1a", 0, 0, 0], ["Al", "3g", 0.7605, 0, 0.5], ["Si", "2d", "1/3", "2/3", 0.5]]}}, "notes_on_the_results": {"notes": ["The formation energy is relative to hcp Hf, hcp Ru, fcc Al and diamond Si.", "The magnetic order is undecided, since the lowest states are too close to rank with confidence. DFT often gives a metal weak moments that the real one lacks, so this one's may not be real.", "Its states at the Fermi level have no value with spin–orbit coupling, since the ground state and the further runs with it and without it don't all have the same net moment, which may or may not be the coupling's doing.", "The moments vanish in a run with spin–orbit coupling, so the magnetic order that is given may exist only without it."]}, "run_times": {"relaxation_and_ground_state": ["The learned potential PET-MAD, first guess at the structure, which DFT may not use (9 atoms): 12 s on 4 vCPUs (Intel Xeon).", "r²SCAN single point, 10 runs (9 atoms): from 9 s (324 k-points, light settings) to 53 s (768 k-points, spin-polarised) on 4 vCPUs (AMD EPYC), summing to 4.1 min.", "r²SCAN single point, 4 runs (18 atoms, spin-polarised, light settings): from 15 s to 2.6 min (both of those: 180 k-points) on 16 vCPUs, summing to 4.7 min.", "r²SCAN relaxation (9 atoms, 360 k-points, 5 steps): 20 s on 4 vCPUs (AMD EPYC).", "r²SCAN single point with band energies (9 atoms, 768 k-points, bands at 134 k-points, spin-polarised): 39 s on 16 vCPUs (AMD EPYC).", "r²SCAN single point with density of states (9 atoms, 175 k-points, 1,400-point k-mesh for the density of states, spin-polarised): 13 s on 16 vCPUs (AMD EPYC).", "r²SCAN+SOC single point with density of states (9 atoms, 175 k-points, 1,400-point k-mesh for the density of states): 30 s on 16 vCPUs (AMD EPYC).", "Together these used 1.9 vCPU-hours."]}}